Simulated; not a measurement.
{"formula": "Ti2Sn3O10", "space_group": "Cmm2", "property": "effective masses", "method": {"name": "r²SCAN without spin–orbit coupling or phonons, as the bare bands' conductivity masses, averaged over each edge's carriers at 300 K", "program": "The DFT code and BoltzTraP2 26.3.1", "known_error": "In our tests against HSE06 with spin–orbit coupling, r²SCAN's mean masses were 8% off for the electrons of 12 semiconductors and 13% off for the holes of nine, which were mostly too light."}, "notes": ["A carrier's mass is the harmonic mean over directions.", "The distance to the next band is the least at one k-point, among the states within 0.1 eV of the edge.", "A density-of-states mass gives the effective density of states at 300 K, and can lie under the conductivity mass where a band isn't parabolic.", "The remaining notes are on the crystal's structure and ground state.", "The gap in r²SCAN is typically 20 to 30% too narrow, by our tests."], "values": {"electron_mass_mₑ": 2.1, "electron_masses_by_direction_mₑ": {"along a": 1.6, "along b": 1.8, "along c": 3.5}, "electron_density_of_states_mass_mₑ": 1.7, "effective_density_of_conduction_states_at_300_K_per_cm3": 5.4e+19, "conduction_bottom_at": "Γ", "distance_to_the_next_conduction_band_eV": 0.22, "hole_mass_mₑ": 2.4, "hole_masses_by_direction_mₑ": {"along a": 1.7, "along b": 1.7, "along c": 10}, "hole_density_of_states_mass_mₑ": 2.0, "effective_density_of_valence_states_at_300_K_per_cm3": 7.3e+19, "valence_top_at": "Γ", "distance_to_the_next_valence_band_eV": 0.13}, "structure": {"cell": {"a": 6.634, "b": 6.643, "c": 15.552}, "sites": [["Ti", "2a", 0, 0, 0], ["Ti", "2a", 0, 0, 0.1942], ["Ti", "2a", 0, 0, 0.5923], ["Ti", "2b", 0, 0.5, 0.4989], ["Sn", "2a", 0, 0, 0.3975], ["Sn", "2a", 0, 0, 0.7962], ["Sn", "2b", 0, 0.5, 0.0977], ["Sn", "2b", 0, 0.5, 0.2973], ["Sn", "2b", 0, 0.5, 0.692], ["Sn", "2b", 0, 0.5, 0.8984], ["O", "4d", 0.297, 0, 0.1965], ["O", "4d", 0.2971, 0, 0.9987], ["O", "4d", 0.3008, 0, 0.5899], ["O", "4d", 0.3058, 0, 0.7954], ["O", "4d", 0.3085, 0, 0.4012], ["O", "4e", 0, 0.1869, 0.0973], ["O", "4e", 0, 0.1912, 0.2928], ["O", "4e", 0, 0.191, 0.6906], ["O", "4e", 0, 0.1909, 0.9018], ["O", "4e", 0, 0.1989, 0.5008]], "relaxed_in": "r²SCAN", "starting_structure": "a calculated one from the Materials Project"}, "ground_state": {"method": "r²SCAN", "program": "dft", "energy_above_hull_meV_per_atom": 32, "magnetic_order": "none"}, "run_times": {"this_property": ["r²SCAN single point with band energies, 4 runs (30 atoms, 32 k-points): from 21 s (bands at 48 k-points) to 72 s (bands at 320 k-points) on 16 vCPUs (AMD EPYC), summing to 3.3 min.", "r²SCAN single point with band energies (30 atoms, 32 k-points, bands at 13 k-points): 34 s on 4 vCPUs (AMD EPYC).", "BoltzTraP2, band interpolation and Boltzmann transport (30 atoms, 5 bands, 142 irreducible k-points): 4 s on 4 vCPUs (AMD EPYC).", "Together these used 55 vCPU-minutes."]}}